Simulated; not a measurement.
{"formula": "Y2Ir5InGa2", "space_group": "P4/mbm", "property": "electric field gradients and quadrupole couplings", "method": {"name": "r²SCAN", "program": "dft", "known_error": "These runs use's own PAW data, which differ from the ground state's."}, "notes": ["The gradients are for atoms at rest. Vzz is the tensor's principal value of largest size. A coupling is the size of eQVzz/h, for the isotope's tabulated quadrupole moment Q (Stone, IAEA, INDC(NDS)-0833, 2021). A site's number counts its element's sites in the structure's order.", "Spin–orbit coupling is left out, which can move the gradients at and beside Ir and In. In our tests it moved some heavy elements' by next to nothing, and Bi's in Bi₂Se₃ by over half."], "caution": "Some of these results are doubtful; see the notes after them.", "structure": {"cell": {"a": 9.724, "c": 3.632}, "sites": [["Y", "4g", 0.175, 0.675, 0], ["Ir", "2c", 0, 0.5, 0.5], ["Ir", "8j", 0.0673, 0.2098, 0.5], ["In", "2a", 0, 0, 0], ["Ga", "4g", 0.3765, 0.8765, 0]], "relaxed_in": "r²SCAN", "starting_structure": "a calculated one from the Alexandria database"}, "values": {"sites": {"Y": {"Vzz_1e21_V_per_m2": -3.63, "asymmetry": 0.04}, "Ir1": {"Vzz_1e21_V_per_m2": 13.7, "asymmetry": 0.94, "Vzz_axis": "along c", "isotope": "191Ir", "quadrupole_coupling_size_MHz": 269, "highest_NQR_line_MHz": 153}, "Ir2": {"Vzz_1e21_V_per_m2": 14.1, "asymmetry": 0.47, "Vzz_axis": "along c", "isotope": "191Ir", "quadrupole_coupling_size_MHz": 279, "highest_NQR_line_MHz": 144}, "In": {"Vzz_1e21_V_per_m2": 1.08, "asymmetry": 0.0, "isotope": "115In", "quadrupole_coupling_size_MHz": 20.1, "highest_NQR_line_MHz": 3.35}, "Ga": {"Vzz_1e21_V_per_m2": -4.42, "asymmetry": 0.24, "isotope": "69Ga", "quadrupole_coupling_size_MHz": 18.3, "highest_NQR_line_MHz": 9.23}}}, "ground_state": {"method": "r²SCAN", "program": "dft", "energy_above_hull_meV_per_atom": 57, "magnetic_order": "none"}, "notes_on_the_results": {"notes": ["At Ir1, a coarser mesh of k-points changes the gradient by 11%.", "At Ir2, a coarser mesh of k-points changes the gradient by 9%.", "By Löwdin's projections in the DFT code, Ir1's d orbitals hold 8.11 electrons, and dxy + dx²−y² − (dxz + dyz)/2 − dz² is −0.03, with z along the axis of Vzz; Ir2's d orbitals hold 8.15 electrons, and dxy + dx²−y² − (dxz + dyz)/2 − dz² is −0.03, with z along the axis of Vzz. These counts move charge from anions to cations, so they compare only between sites with like neighbours, and to about 0.03 electron. A positive imbalance makes Vzz more positive, but uneven p orbitals, which aren't counted, often outweigh it.", "The gradient at Ir1 and Ir2 is less sure than the known error says.", "At Y, In and Ga, a coarser mesh of k-points may change the gradient by up to a quarter, or by 0.04 × 10²¹ V/m² where it is small.", "Where the asymmetry is near 1, Vzz's sign and axis say little."]}, "run_times": {"this_property": ["r²SCAN single point with electric field gradients (20 atoms, 550 k-points): 2.5 min on 4 vCPUs (Intel Xeon).", "r²SCAN single point with electric field gradients on a coarser k-mesh as a check (20 atoms, 252 k-points): 1.8 min on 4 vCPUs (Intel Xeon).", "r²SCAN single point (20 atoms, 252 k-points): 78 s on 16 vCPUs (Intel Xeon).", "Together these used 38 vCPU-minutes."]}}